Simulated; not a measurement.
{"formula": "C16H15N3", "space_group": "P-1", "property": "orbital make-up of the electronic states", "method": {"name": "r²SCAN+rVV10, with Löwdin's projections of the states", "program": "our DFT code", "known_error": "In our tests on 61 crystals, our DFT code and VASP agreed within 0.05 eV on a centre and 1 point on a share nine times in ten, but another choice of orbitals often changes a share by 10 to 60% of itself, and typically moves a centre by 0.1 eV, or by 0.3 for an early metal's d and 0.7 for a metal's p."}, "notes": ["Our DFT code projects the states on free atoms' orbitals, made orthogonal by Löwdin's method, and our own script averages over energy, so counts and shares are approximate.", "A shell's centre is the mean energy of the middle 80% of its filled states, over all its element's atoms, and its marks are the means around their 10% and 90% points. Its count includes its share of the bonds, so a formally empty shell has one too.", "Energies are from the valence-band top, and states are counted down to −12 eV. A shell may have gaps between its marks, so its centre is a mean and needn't be a level. Weight in a distant band can pull a mark far out, and the centre too.", "The shares of the highest filled and the lowest empty state are means over any states that are degenerate with them. Those within 0.3 eV can differ, since a flatter band nearby can outweigh that state.", "The rest of the states lies in shells that aren't named, such as most elements' outer s, or in no orbital, as between the atoms.", "The remaining notes are on the crystal's structure and ground state.", "In a crystal of molecules, the gap in r²SCAN+rVV10 was typically 35 to 45% narrower than by G₀W₀ in our tests."], "caution": "Some of these results are doubtful; see the notes after them.", "structure": {"cell": {"a": 7.901, "b": 7.743, "c": 9.785, "alpha": 89.42, "beta": 83.22, "gamma": 90.23}, "sites": [["C", "2i", 0.0322, 0.2769, 0.4349], ["C", "2i", 0.0659, 0.7638, 0.1239], ["C", "2i", 0.0733, 0.498, 0.2534], ["C", "2i", 0.0818, 0.5416, 0.7929], ["C", "2i", 0.0891, 0.1842, 0.5427], ["C", "2i", 0.1469, 0.3861, 0.3524], ["C", "2i", 0.1507, 0.7315, 0.5906], ["C", "2i", 0.1551, 0.4249, 0.8812], ["C", "2i", 0.1676, 0.7078, 0.7428], ["C", "2i", 0.1712, 0.9084, 0.1023], ["C", "2i", 0.258, 0.1938, 0.5684], ["C", "2i", 0.3089, 0.8739, 0.175], ["C", "2i", 0.3188, 0.3893, 0.3759], ["C", "2i", 0.3215, 0.4624, 0.9339], ["C", "2i", 0.3737, 0.2937, 0.4831], ["C", "2i", 0.4598, 0.9864, 0.1859], ["H", "2i", -0.0012, 0.104, 0.6074], ["H", "2i", 0.1085, 0.8165, 0.8019], ["H", "2i", 0.1496, 0.0227, 0.0426], ["H", "2i", 0.2078, 0.8527, 0.5499], ["H", "2i", 0.22, 0.6279, 0.533], ["H", "2i", 0.3018, 0.7064, 0.7589], ["H", "2i", 0.2988, 0.1234, 0.6548], ["H", "2i", 0.3358, 0.5979, 0.9598], ["H", "2i", 0.3312, 0.383, 0.0253], ["H", "2i", 0.4073, 0.4718, 0.313], ["H", "2i", 0.4286, 0.4284, 0.8574], ["H", "2i", 0.4518, 0.1044, 0.1253], ["H", "2i", 0.4216, 0.0792, 0.8516], ["H", "2i", 0.4664, 0.0231, 0.2927], ["H", "2i", 0.5059, 0.3, 0.5023], ["N", "2i", 0.0832, 0.2748, 0.9202], ["N", "2i", 0.1474, 0.6515, 0.2081], ["N", "2i", 0.296, 0.719, 0.2397]], "relaxed_in": "r²SCAN+rVV10", "starting_structure": "a measured one from the Crystallography Open Database"}, "values": {"filled_shells": {"C 2p": {"electrons_per_atom": 2.8, "centre_eV": -5.21, "lower_mark_eV": -9.5, "upper_mark_eV": -1.5}, "H 1s": {"electrons_per_atom": 0.7, "centre_eV": -5.69, "lower_mark_eV": -10.0, "upper_mark_eV": -3.2}, "N 2p": {"electrons_per_atom": 3.3, "centre_eV": -4.76, "lower_mark_eV": -10.2, "upper_mark_eV": -0.9}}, "shares_within_0.3_eV_of_the_valence_band_top_percent": {"C 2p": 67, "N 2p": 29, "H 1s": 3, "the rest": 1}, "shares_within_0.3_eV_of_the_conduction_band_bottom_percent": {"C 2p": 72, "N 2p": 22, "H 1s": 2, "the rest": 4}, "shares_of_the_highest_filled_state_percent": {"C 2p": 65, "N 2p": 31, "H 1s": 3, "the rest": 1}, "shares_of_the_lowest_empty_state_percent": {"C 2p": 75, "N 2p": 19, "H 1s": 2, "the rest": 4}}, "ground_state": {"method": "r²SCAN+rVV10", "program": "our DFT code", "energy_above_hull_meV_per_atom": 169, "magnetic_order": "none"}, "notes_on_the_results": {"notes": ["What a shell has below the lowest energy that is counted, as in the 2s bands of N, O and F, is left out, so its count can be short. That limit may run through a band here, so the marks and centres of H 1s and N 2p may depend on it."]}, "run_times": {"this_property": ["Our DFT code, r²SCAN+rVV10 single point with density of states (68 atoms, 48 k-points, 294-point k-mesh for the density of states): 4.6 min on 16 vCPUs (Intel Xeon)."]}}